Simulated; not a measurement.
{"formula": "KGdPdO3", "space_group": "C2/m", "property": "dielectric response", "method": {"name": "r²SCAN finite displacements for the vibrations and the Born charges, by forces and Berry phases, and HSE06 perturbation theory for the electronic permittivity, at 0 K, in its magnetic order", "program": "dft", "known_error": "In our tests of this method on magnetic insulators in which HSE06 gave a value, most of them with a U, the electronic permittivity was typically 5% from the measured one (12 crystals, whose mean errors reached 10%), and the static one typically 7% (15, many measured at room temperature, whose mean errors reached 21%)."}, "notes": ["Perturbation theory here doesn't take r²SCAN with spin, so the electronic permittivity is HSE06's, on the same structure.", "The indices and the reflectance, at normal incidence, hold well below the gap and above the vibrations, and the polarisability is by Clausius and Mossotti's relation. A single permittivity is a mean over directions, and the single index and the reflectance follow from the mean electronic permittivity. The principal indices are listed lowest first, and the birefringence is their spread.", "Tensors have x along a and y in the plane of a and b, and a Born tensor is that of the atom at its site's listed position, with a row for each direction of the field. An element's sites are numbered in the structure's order.", "The listed frequencies are harmonic, at Γ and transverse, with each degenerate set given once. Stability away from Γ wasn't calculated.", "The remaining notes are on the crystal's structure and ground state.", "r²SCAN can choose the wrong magnetic order, or give one to a crystal that really has none."], "caution": "Some of these results are doubtful; see the notes after them.", "values": {"static_permittivity": 13.1, "electronic_permittivity": 4.42, "ionic_permittivity": 8.67, "refractive_index": 2.1, "principal_refractive_indices": [1.896, 2.153, 2.243], "birefringence": 0.347, "reflectance_below_the_gap": 0.126, "electronic_polarisability_Å3_per_formula_unit": 11.5, "static_permittivity_tensor": [[12.8, 0, -0.72], [0, 17.8, 0], [-0.72, 0, 8.69]], "electronic_permittivity_tensor": [[4.62, 0, 0.13], [0, 5.03, 0], [0.13, 0, 3.61]], "born_charges_e": [{"site": "K", "mean": 1.27, "tensor": [[1.2, 0, 0.1], [0, 1.08, 0], [0.03, 0, 1.55]]}, {"site": "Gd", "mean": 3.87, "tensor": [[4.73, 0, -0.24], [0, 4.07, 0], [0.1, 0, 2.8]]}, {"site": "Pd", "mean": 1.46, "tensor": [[2.06, 0, 0.62], [0, 2.66, 0], [0.53, 0, -0.34]]}, {"site": "O1", "mean": -2.21, "tensor": [[-1.57, 0, -0.11], [0, -4.01, 0], [-0.1, 0, -1.06]]}, {"site": "O2", "mean": -2.32, "tensor": [[-3.83, 0, -0.32], [0, -1.78, 0], [-0.37, 0, -1.36]]}, {"site": "O3", "mean": -2.07, "tensor": [[-2.59, 0, -0.05], [0, -2.02, 0], [-0.19, 0, -1.6]]}], "infrared_active_frequencies_cm-1": [93, 122, 129, 140, 175, 181, 257, 274, 313, 315, 330, 365, 487, 549, 685], "permittivity_that_each_adds": [0.33, 2.88, 0.09, 0.91, 0.39, 0.83, 0.44, 0.21, 0.33, 0.42, 0.33, 0.22, 0.81, 0.07, 0.42], "other_optical_frequencies_cm-1": [77, 96, 105, 106, 111, 135, 148, 183, 188, 213, 258, 299, 346, 360, 396, 505, 564, 677], "highest_polar_longitudinal_frequency_cm-1": 776}, "structure": {"cell": {"a": 13.033, "b": 3.908, "c": 7.337, "beta": 104.48}, "sites": [["K", "4i", 0.1436, 0, 0.0635], ["Gd", "4i", 0.15, 0, 0.5768], ["Pd", "4i", 0.4929, 0, 0.7245], ["O", "4i", 0.0064, 0, 0.3115], ["O", "4i", 0.3293, 0, 0.6319], ["O", "4i", 0.3471, 0, 0.2268]], "relaxed_in": "r²SCAN", "starting_structure": "a measured one from the Crystallography Open Database"}, "ground_state": {"method": "r²SCAN", "program": "dft", "energy_above_hull_meV_per_atom": 6, "magnetic_order": "antiferromagnetic"}, "notes_on_the_results": {"notes": ["Of the 8.67 that the ions add to the mean permittivity, 2.88 comes from the vibration at 122 cm⁻¹ (kinetic energy 39% Pd, 28% K, 20% Gd and 13% O), 0.91 from that at 140 cm⁻¹ (51% Pd, 35% K and 13% Gd) and 0.83 from that at 181 cm⁻¹ (50% Pd, 29% Gd and 12% K). The lowest vibration that adds 0.1 or more is at 93 cm⁻¹ (61% K and 35% Gd), and adds 0.33. The polar vibrations' mean frequency, weighted by what each adds and taken over inverse squares, is 158 cm⁻¹.", "The lowest optical vibration's kinetic energy is 73% Gd and 12% Pd, and the highest one's 86% O and 14% Pd.", "Where the gap without exact exchange is narrow or closed, as it is here, HSE06's electronic permittivity can be far off.", "The structure's symmetry forbids piezoelectricity.", "For comparison, the crystal was relaxed again and calculated wholly in PBEsol. Its volume there is 1.8% smaller. Its gap on the k-mesh is then 0.64 eV. That gives a mean electronic permittivity of 5.92 and a static one of 15.2, with the lowest vibration at 74 cm⁻¹. That relaxation, and any run in PBEsol with phonons or Berry phases, count in this record's times, but not in its values.", "The remaining notes are on the crystal's structure and ground state.", "At its size, the gap in r²SCAN is typically 20 to 40% too narrow, by our tests, and can be under half the real one."]}, "run_times": {"this_property": ["r²SCAN finite-difference Γ-point phonons with their ground state (12 atoms, 128 k-points, spin-polarised): 11 min on 16 vCPUs (Intel Xeon).", "r²SCAN single point with Berry-phase polarisation, 25 runs (12 atoms, 500 k-points, spin-polarised): 48 s to 2.6 min each on 16 vCPUs (Intel Xeon), summing to 35 min.", "HSE06 single point (12 atoms, 60 k-points, spin-polarised): 84 s on 16 vCPUs (Intel Xeon).", "HSE06 DFPT permittivity and Born charges with their ground state (12 atoms, 60 k-points, further k-points of its own for the field's response, spin-polarised): 12 min on 32 vCPUs (AMD EPYC).", "PBEsol single point, 2 runs (12 atoms, spin-polarised): 15 s (60 k-points) and 46 s (225 k-points) on 4 vCPUs (AMD EPYC).", "PBEsol single point (12 atoms, 288 k-points, spin-polarised): 17 s on 16 vCPUs (AMD EPYC).", "PBEsol relaxation (12 atoms, 120 k-points, spin-polarised, 6 steps): 20 s on 16 vCPUs (AMD EPYC).", "PBEsol single point with band energies, 2 runs (12 atoms, 225 k-points, spin-polarised): 17 s (bands at 27 k-points) and 28 s (bands at 227 k-points) on 16 vCPUs (AMD EPYC).", "PBEsol DFPT Γ-point phonons, permittivity and Born charges with their ground state (12 atoms, 128 k-points, further k-points of its own for the field's response, spin-polarised): 4.8 min on 16 vCPUs (Intel Xeon).", "Together these used 21 vCPU-hours."]}}